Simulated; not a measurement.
{"formula": "Cs2CuMnS4", "space_group": "Fddd", "property": "electric field gradients and quadrupole couplings", "method": {"name": "r²SCAN+rVV10", "program": "dft", "known_error": "In our tests on 74 crystals, none a known magnet or with a U, 83 quadrupole couplings lay typically 10% from the measured ones, but small ones can be far off, and in four salts with nearly degenerate d orbitals Fe's Mössbauer splittings were mostly 1.6 to 3 times too large."}, "notes": ["The gradients are for atoms at rest. Vzz is the tensor's principal value of largest size. A coupling is the size of eQVzz/h, for the isotope's tabulated quadrupole moment Q (Stone, IAEA, INDC(NDS)-0833, 2021).", "The gradients are those of the magnetic state, whose order, uneven filling of the orbitals or slight distortion can give a site a gradient or an asymmetry that the structure's symmetry forbids. Where it makes a site's atoms differ, the largest is given. An NQR line leaves out the hyperfine field of that order, which would split it.", "The remaining notes are on the crystal's structure and ground state.", "Without a U, the gap in r²SCAN+rVV10 of a compound with moments on an open d shell can be several times too narrow.", "r²SCAN+rVV10 can choose the wrong magnetic order, or give one to a crystal that really has none."], "caution": "Some of these results are doubtful; see the notes after them.", "structure": {"origin_choice": 2, "cell": {"a": 5.533, "b": 13.529, "c": 23.911}, "sites": [["Cs", "16g", 0.125, 0.125, 0.3016], ["Cu", "8a", 0.125, 0.125, 0.125], ["Mn", "8b", 0.125, 0.125, 0.625], ["S", "32h", 0.1055, 0.2854, 0.8245]], "relaxed_in": "r²SCAN+rVV10", "starting_structure": "a calculated one from the Alexandria database"}, "values": {"sites": {"Cs": {"Vzz_1e21_V_per_m2": 6.7, "asymmetry": 0.81, "isotope": "133Cs", "quadrupole_coupling_size_MHz": 0.555, "highest_NQR_line_MHz": 0.111}, "Cu": {"Vzz_1e21_V_per_m2": -0.48, "asymmetry": 0.24, "Vzz_axis": "along a", "isotope": "63Cu", "quadrupole_coupling_size_MHz": 2.58, "highest_NQR_line_MHz": 1.3}, "Mn": {"Vzz_1e21_V_per_m2": 0.34, "asymmetry": 0.8, "isotope": "55Mn", "quadrupole_coupling_size_MHz": 2.74, "highest_NQR_line_MHz": 0.749}, "S": {"Vzz_1e21_V_per_m2": -6.86, "asymmetry": 0.89, "isotope": "33S", "quadrupole_coupling_size_MHz": 11.5, "highest_NQR_line_MHz": 6.47}}}, "ground_state": {"method": "r²SCAN+rVV10", "program": "dft", "energy_above_hull_meV_per_atom": 25, "magnetic_order": "ferromagnetic", "kind_of_order_is_decided_in_this_method": false}, "notes_on_the_results": {"notes": ["By Löwdin's projections, Cu's d orbitals hold 9.63 electrons, and dxy + dx²−y² − (dxz + dyz)/2 − dz² is +0.04, with z along the axis of Vzz. These counts move charge from anions to cations, so they compare only between sites with like neighbours, and to about 0.03 electron. A positive imbalance makes Vzz more positive, but uneven p orbitals, which aren't counted, often outweigh it.", "Where the asymmetry is near 1, Vzz's sign and axis say little.", "The remaining notes are on the crystal's structure and ground state.", "The magnetic order is undecided, since the lowest states are too close to rank with confidence."]}, "run_times": {"this_property": ["r²SCAN+rVV10 single point with electric field gradients (16 atoms, 80 k-points, spin-polarised): 20 s on 16 vCPUs (AMD EPYC).", "r²SCAN+rVV10 single point (16 atoms, 80 k-points, spin-polarised): 53 s on 16 vCPUs (Intel Xeon).", "Together these used 19 vCPU-minutes."]}}